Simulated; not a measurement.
{"formula": "V4SiSb2", "space_group": "I4/mcm", "property": "orbital make-up of the electronic states", "method": {"name": "r²SCAN, with Löwdin's projections of the states", "program": "our DFT code", "known_error": "In our tests on 61 crystals, our DFT code and VASP agreed within 0.05 eV on a centre and 1 point on a share nine times in ten, but another choice of orbitals often changes a share by 10 to 60% of itself, and typically moves a centre by 0.1 eV, or by 0.3 for an early metal's d and 0.7 for a metal's p."}, "notes": ["Our DFT code projects the states on free atoms' orbitals, made orthogonal by Löwdin's method, and our own script averages over energy, so counts and shares are approximate.", "A shell's centre is the mean energy of the middle 80% of its filled states, over all its element's atoms, and its marks are the means around their 10% and 90% points. Its count includes its share of the bonds, so a formally empty shell has one too.", "Energies are from the Fermi level, and states are counted down to −17 eV. A shell may have gaps between its marks, so its centre is a mean and needn't be a level. Weight in a distant band can pull a mark far out, and the centre too.", "Densities of states are of both spins, and are converged to about 5%, except beside narrow peaks and in dips. Those at the Fermi level are averaged over about 0.1 eV, so beside a steep edge they take in its tail.", "The rest of the states lies in shells that aren't named, such as most elements' outer s, or in no orbital, as between the atoms. Most metals' empty p shells aren't projected on, so their neighbours' counts and shares take in part of that weight.", "These states are calculated without spin–orbit coupling, which would split Sb 5p.", "The remaining notes are on the crystal's structure and ground state.", "r²SCAN can give a metal moments that are too large, or that the real one lacks, and can choose the wrong order."], "structure": {"cell": {"a": 10.023, "c": 4.717}, "sites": [["V", "16k", 0.0801, 0.2062, 0], ["Si", "4a", 0, 0, 0.25], ["Sb", "8h", 0.1483, 0.6483, 0]], "relaxed_in": "r²SCAN", "starting_structure": "a calculated one from the Materials Project"}, "values": {"filled_shells": {"V 3d": {"electrons_per_atom": 4.0, "centre_eV": -1.99, "lower_mark_eV": -4.6, "upper_mark_eV": -0.7}, "Si 3p": {"electrons_per_atom": 3.1, "centre_eV": -4.6, "lower_mark_eV": null, "upper_mark_eV": -2.4}, "Sb 5s": {"electrons_per_atom": 1.6, "centre_eV": -10.3, "lower_mark_eV": -11.3, "upper_mark_eV": -7.0}, "Sb 5p": {"electrons_per_atom": 3.7, "centre_eV": -3.73, "lower_mark_eV": -5.8, "upper_mark_eV": -1.6}}, "states_at_the_fermi_level_per_eV_per_atom": 0.63, "mean_states_per_eV_per_atom_in_ranges_from_the_fermi_level": {"−1.5 to 0 eV": 0.75, "−0.3 to 0 eV": 0.38, "0 to 0.3 eV": 0.74, "0 to 1.5 eV": 1.12}, "shares_at_the_fermi_level_percent": {"V 3d": 79, "Sb 5p": 11, "Si 3p": 2, "Sb 5s": 1, "the rest": 7}, "states_at_the_fermi_level_per_eV_per_atom_of_its_element": {"V 3d": 0.86, "Si 3p": 0.098, "Sb 5s": 0.024, "Sb 5p": 0.24}}, "ground_state": {"method": "r²SCAN", "program": "our DFT code", "energy_above_hull_meV_per_atom": 8, "magnetic_order": "antiferromagnetic"}, "notes_on_the_results": {"notes": ["Part of Si 3p lies far down, among the s bands, which pull its lower mark down to −8.7 eV, so that isn't given as a value.", "Within 1.5 eV of the Fermi level the density of states, per eV and atom and averaged over about 0.1 eV, is highest (1.94) at +1.15 eV. Within 1.5 eV of the Fermi level it is lowest (0.27) at −0.30 eV."]}, "run_times": {"this_property": ["Our DFT code, r²SCAN single point with density of states (14 atoms, 8×8×8 k-mesh, 15×15×15 k-mesh for the density of states, spin-polarised): 2.2 min on 16 vCPUs (AMD EPYC)."]}}